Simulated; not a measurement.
{"formula": "W2MoS6", "space_group": "P-6m2", "property": "piezoelectric response", "method": {"name": "r²SCAN+rVV10, from the Berry phases and stresses of strained cells, the Born charges and the vibrations at Γ, at 0 K, with the response to a field in r²SCAN", "program": "dft", "known_error": "In our tests of r²SCAN on three crystals like wurtzite, d₃₃ was 2 to 20% from the measured one, and a soft crystal's coefficients, or those whose electrons' and atoms' parts largely cancel, can be much further off."}, "notes": ["The coefficients are the independent ones of one domain, in Voigt's notation, with x along a and y in the plane of a and b. e is for a held strain, and d for a free crystal. Both change sign in the inverted crystal.", "The values leave out spin–orbit coupling."], "caution": "Some of these results are doubtful; see the notes after them.", "values": {"largest_longitudinal_e_C_per_m2": null, "largest_longitudinal_d_pC_per_N": null, "largest_shear_d_pC_per_N": null, "size_of_hydrostatic_d_pC_per_N": null, "largest_longitudinal_g_mV_m_per_N": null, "largest_thickness_coupling_k2_percent": null, "largest_shear_thickness_coupling_k2_percent": null, "largest_clamped_film_e31f_C_per_m2": null, "largest_harvesting_figure_GPa": null, "e_C_per_m2": null, "d_pC_per_N": null}, "structure": {"cell": {"a": 3.17, "c": 19.293}, "sites": [["W", "2g", 0, 0, 0.3231], ["Mo", "1c", "1/3", "2/3", 0], ["S", "2g", 0, 0, 0.0807], ["S", "2h", "1/3", "2/3", 0.2421], ["S", "2h", "1/3", "2/3", 0.404]], "relaxed_in": "r²SCAN+rVV10", "starting_structure": "a calculated one from the Alexandria database"}, "ground_state": {"method": "r²SCAN+rVV10", "program": "dft", "energy_above_hull_meV_per_atom": 8, "magnetic_order": "none"}, "notes_on_the_results": {"notes": ["No reliable coefficients were found. With the atoms free, the lowest eigenvalue of the elastic constants, which counts a shear's constant twice, is −342.0 GPa, and still −12.5 GPa with the vibrations and strains stiffened by their likely error, so in this method the structure is mechanically unstable. The lowest eigenvalue belongs to the strain ε₄, with x along a and y in the plane of a and b. What the strained cells gave in r²SCAN+rVV10 follows. Those numbers are for a cell that is held in this shape, and don't count as results. Elastic constants, with the atoms free and no field: C₁₁ = 241, C₁₂ = 57.4, C₁₃ = 7.9, C₃₃ = 43.1 and C₄₄ = −171 GPa. Piezoelectric stress coefficient, with x along a and y in the plane of a and b: e₂₂ = −0.05 C/m².", "The lowest vibration at Γ, at 4 cm⁻¹, is too near zero to tell whether the crystal would distort.", "The remaining notes are on the crystal's structure and ground state.", "The crystal's relaxation moved far from the starting structure.", "At its size, the gap in r²SCAN+rVV10 is typically 20 to 40% too narrow, by our tests, and can be under half the real one."]}, "run_times": {"this_property": ["r²SCAN+rVV10 finite-difference Γ-point phonons with their ground state (9 atoms, 162 k-points): 18 s on 16 vCPUs (AMD EPYC).", "r²SCAN DFPT permittivity and Born charges with their ground state (9 atoms, 162 k-points, further k-points of its own for the field's response): 40 s on 16 vCPUs (Intel Xeon).", "r²SCAN+rVV10 single point with Berry-phase polarisation, 5 runs (9 atoms, 242 k-points): 13 to 42 s each on 4 vCPUs (Intel Xeon), summing to 2.2 min.", "Together these used 24 vCPU-minutes."]}}